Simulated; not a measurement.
{"formula": "Ca2Ge2Bi", "space_group": "P4/mbm", "property": "electric field gradients and quadrupole couplings", "method": {"name": "r²SCAN+rVV10", "program": "dft", "known_error": "In our tests on 74 crystals, 83 quadrupole couplings of various elements lay typically 10% from the measured ones, and within 25% four times in five, though small ones can be far off."}, "notes": ["The gradients are for atoms at rest. Vzz is the tensor's principal value of largest size. A coupling is the size of eQVzz/h, for the isotope's tabulated quadrupole moment Q (Stone, IAEA, INDC(NDS)-0833, 2021, and for Bi arXiv:2503.19488). The gradients are calculated with harder PAW data than usual, which can change the gradients at elements other than Bi by about a tenth.", "Spin–orbit coupling is left out, which can move the gradients at and beside Bi. In our tests it moved some heavy elements' by next to nothing, and Bi's in Bi₂Se₃ by over half."], "caution": "Some of these results are doubtful; see the notes after them.", "structure": {"cell": {"a": 7.62, "c": 4.37}, "sites": [["Ca", "4g", 0.1778, 0.6778, 0], ["Ge", "4h", 0.3853, 0.8853, 0.5], ["Bi", "2b", 0, 0, 0.5]], "relaxed_in": "r²SCAN+rVV10", "starting_structure": "a calculated one from the Alexandria database"}, "values": {"sites": {"Ca": {"Vzz_1e21_V_per_m2": 1.9, "asymmetry": 0.8, "isotope": "43Ca", "quadrupole_coupling_size_MHz": 1.87, "highest_NQR_line_MHz": 0.374}, "Ge": {"Vzz_1e21_V_per_m2": -9.6, "asymmetry": 0.31, "isotope": "73Ge", "quadrupole_coupling_size_MHz": 45.5, "highest_NQR_line_MHz": 7.52}, "Bi": {"Vzz_1e21_V_per_m2": -84.2, "asymmetry": 0.0, "Vzz_axis": "along c", "isotope": "209Bi", "quadrupole_coupling_size_MHz": 859, "highest_NQR_line_MHz": 143}}}, "ground_state": {"method": "r²SCAN+rVV10", "program": "dft", "energy_above_hull_meV_per_atom": 50, "magnetic_order": "none"}, "notes_on_the_results": {"notes": ["By Löwdin's projections, Bi's p orbital along the axis of Vzz holds 1.39 electrons, and the two across it 0.93 each on average. These counts move charge from anions to cations, so they compare only between sites with like neighbours, and to about 0.03 electron. In our tests such counts followed large changes of a gradient, but not always those of about 10%.", "At Ca and Ge, a coarser mesh of k-points may change the gradient by up to a quarter, or by 0.04 × 10²¹ V/m² where it is small."]}, "run_times": {"this_property": ["r²SCAN+rVV10 single point with electric field gradients, 2 runs (10 atoms, 800 eV cutoff): 39 s (720 k-points) and 78 s (1,536 k-points) on 16 vCPUs (Intel Xeon).", "r²SCAN+rVV10 single point (10 atoms, 350 k-points): 48 s on 4 vCPUs (Intel Xeon).", "Together these used 34 vCPU-minutes."]}}